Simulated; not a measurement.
{"formula": "Pt8Ga2Sn", "space_group": "C2/m", "property": "electric field gradients and quadrupole couplings", "method": {"name": "r²SCAN", "program": "dft", "known_error": "These runs use's own PAW data, which differ from the ground state's."}, "notes": ["The gradients are for atoms at rest. Vzz is the tensor's principal value of largest size. A coupling is the size of eQVzz/h, for the isotope's tabulated quadrupole moment Q (Stone, IAEA, INDC(NDS)-0833, 2021). A site's number counts its element's sites in the structure's order.", "Spin–orbit coupling is left out, which can move the gradients at and beside Pt and Sn. In our tests it moved some heavy elements' by next to nothing, and Bi's in Bi₂Se₃ by over half."], "caution": "Some of these results are doubtful; see the notes after them.", "structure": {"cell": {"a": 14.274, "b": 3.955, "c": 6.397, "beta": 106.72}, "sites": [["Pt", "4i", 0.0957, 0, 0.4794], ["Pt", "4i", 0.1759, 0, 0.9398], ["Pt", "4i", 0.3327, 0, 0.7403], ["Pt", "4i", 0.4641, 0, 0.2647], ["Ga", "4i", 0.2903, 0, 0.3273], ["Sn", "2a", 0, 0, 0]], "relaxed_in": "r²SCAN", "starting_structure": "a calculated one from the Alexandria database"}, "values": {"sites": {"Pt1": {"Vzz_1e21_V_per_m2": 7.47, "asymmetry": 0.75, "Vzz_axis": "at 49° to its shortest bond (to Ga)"}, "Pt2": {"Vzz_1e21_V_per_m2": 4.53, "asymmetry": 0.34, "Vzz_axis": "at 68° to its shortest bond (to Ga)"}, "Pt3": {"Vzz_1e21_V_per_m2": 14.9, "asymmetry": 0.97, "Vzz_axis": "at 45° to its shortest bond (to Ga)"}, "Pt4": {"Vzz_1e21_V_per_m2": 9.82, "asymmetry": 0.09, "Vzz_axis": "at 42° to its shortest bond (to Ga)"}, "Ga": {"Vzz_1e21_V_per_m2": 4.52, "asymmetry": 0.88, "isotope": "69Ga", "quadrupole_coupling_size_MHz": 18.7, "highest_NQR_line_MHz": 10.5}, "Sn": {"Vzz_1e21_V_per_m2": -15.6, "asymmetry": 0.69}}}, "ground_state": {"method": "r²SCAN", "program": "dft", "energy_above_hull_meV_per_atom": 84, "magnetic_order": "none"}, "notes_on_the_results": {"notes": ["By Löwdin's projections in the DFT code, Pt1's d orbitals hold 9.05 electrons, and dxy + dx²−y² − (dxz + dyz)/2 − dz² is +0.01, with z along the axis of Vzz; Pt3's d orbitals hold 9.09 electrons, and dxy + dx²−y² − (dxz + dyz)/2 − dz² is −0.05, with z along the axis of Vzz; Pt4's d orbitals hold 9.07 electrons, and dxy + dx²−y² − (dxz + dyz)/2 − dz² is +0.01, with z along the axis of Vzz. These counts move charge from anions to cations, so they compare only between sites with like neighbours, and to about 0.03 electron. A positive imbalance makes Vzz more positive, but uneven p orbitals, which aren't counted, often outweigh it.", "The gradient at Pt1, Pt2, Pt3 and Pt4 is what is left of large parts that cancel.", "At Ga and Sn, a coarser mesh of k-points may change the gradient by up to a quarter, or by 0.04 × 10²¹ V/m² where it is small.", "We haven't compared a gradient at Pt1, Pt2, Pt3 and Pt4 with measurement, so the known error doesn't cover it.", "Where the asymmetry is near 1, Vzz's sign and axis say little."]}, "run_times": {"this_property": ["r²SCAN single point with electric field gradients (11 atoms, 1,152 k-points): 59 s on 16 vCPUs (Intel Xeon).", "r²SCAN single point with electric field gradients on a coarser k-mesh as a check (11 atoms, 560 k-points): 47 s on 4 vCPUs (Intel Xeon).", "r²SCAN single point (11 atoms, 560 k-points): 32 s on 16 vCPUs (Intel Xeon).", "Together these used 27 vCPU-minutes."]}}